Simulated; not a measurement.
{"material": "amorphous Ba₀.₈La₀.₂O₁.₁ on GaN", "family": "amorphous insulators on GaN and silicon carbide", "design": {"channel": "GaN", "host": "Ba", "guest": "La", "share": 0.2, "nitrogen": 0}, "what": "one periodic stack of amorphous Ba₀.₈La₀.₂O₁.₁ and GaN(0001), with two interfaces", "formula": "Ba32Ga120La8H18N120O53", "method": "Quenched from the melt with the learned potential PET-MAD, and partly relaxed in r²SCAN with the channel's inner planes held. The barriers use this stack's line-up, HSE06 edges for the channel, and dielectric-dependent PBE0 edges for the vibrating glass. The channel is two mirrored halves, whose backs are capped with hydrogen and face each other across a gap.", "check_against_measurements": {"summary": "Barriers for holes were compared with 18 photoemission values from three groups, mostly of simple oxides on GaN. A change of insulator within one group's values was 0.63 eV off, against 1.03 eV for predicting no change, but among the metal oxides alone it was hardly better than predicting no change. Barriers for electrons failed the same check (1.6 eV off, no better than no change), and oxynitrides, the interface's own dipole and the other properties are unchecked.", "properties": {"barrier for holes": {"bar": "missed, with an error in a change of 0.63 eV, where 0.5 was allowed and predicting no change gives 1.03", "least_change_taken_as_resolved": "0.65 eV"}}, "failed": {"barrier for electrons": "an error in a change of 1.63 eV, against a bar of 0.50 and 1.60 for predicting no change"}}, "known_limit": "Against 12 measured cases on GaN and SiC, ten of this method's conduction edges were within about 0.8 eV, as often high as low. MgO's was about 3 eV too low, and that of an oxide of Al and Ti 1.5 eV too high. So a change in the barrier for electrons between insulators was no better than predicting none.", "caveats": ["By our own rule, a cell is partly crystallised if its cations' strongest Bragg peak is over half a perfect crystal's. Glassy ones have 0.15 to 0.4 of it, and some lie between.", "The hybrid's gaps of these glasses can miss those of real films by about 2 eV either way. Silica's is 9.9 eV against a measured 8.9 (Afanas'ev and Stesmans, 2000), and MgO's barriers on GaN are 2.3 eV for holes and 0.1 for electrons, against a measured 1.2 and 2.8 (Supardan and colleagues, 2019)."], "quench_ps": 13.8, "partly_crystallised": false, "strongest_bragg_peak_of_the_cations": 0.421, "barriers_ev": {"electrons": 1.144, "holes": -0.095}, "r2scan_gap_at_one_k_point_ev": 1.623, "largest_force_left_ev_angstrom": 0.08, "structure_from_learned_potential": {"lattice_angstrom": [[9.567, 5.524, 0.0], [-9.567, 5.524, 0.0], [0.0, 0.0, 50.551]], "sites_fractional": [["Ga", 0.0054, 0.5136, 0.5561], ["Ga", 0.173, 0.855, 0.5534], ["Ga", 0.0057, 0.0044, 0.5459], ["Ga", 0.1596, 0.3237, 0.5569], ["Ga", 0.3375, 0.6704, 0.5592], ["Ga", 0.3206, 0.1447, 0.5537], ["Ga", 0.4894, 0.4903, 0.5578], ["Ga", 0.6714, 0.8438, 0.5568], ["Ga", 0.5006, 0.0012, 0.5558], ["Ga", 0.6677, 0.3337, 0.5583], ["Ga", 0.8283, 0.6711, 0.5569], ["Ga", 0.8389, 0.1731, 0.5472], ["N", 0.1734, 0.6808, 0.5441], ["N", 0.3428, 0.9998, 0.5387], ["N", 0.1713, 0.1705, 0.5401], ["N", 0.3255, 0.4965, 0.5445], ["N", 0.5025, 0.8351, 0.5435], ["N", 0.4941, 0.3232, 0.5448], ["N", 0.6591, 0.6663, 0.5443], ["N", 0.838, 0.005, 0.5406], ["N", 0.6699, 0.1698, 0.5428], ["N", 0.8316, 0.504, 0.5439], ["N", 0.996, 0.8318, 0.5412], ["N", 0.0039, 0.3432, 0.5423], ["Ga", 0.1693, 0.669, 0.5047], ["Ga", 0.3347, 0.9999, 0.5018], ["Ga", 0.1701, 0.1702, 0.5019], ["Ga", 0.3331, 0.5007, 0.5052], ["Ga", 0.4992, 0.8328, 0.5047], ["Ga", 0.4998, 0.3326, 0.5049], ["Ga", 0.665, 0.666, 0.505], ["Ga", 0.8312, 0.9983, 0.5015], ["Ga", 0.664, 0.1671, 0.5033], ["Ga", 0.8328, 0.5001, 0.5047], ["Ga", 0.9991, 0.8297, 0.5023], ["Ga", 0.0034, 0.3374, 0.503], ["N", 0.0, 0.5, 0.491], ["N", 0.1667, 0.8333, 0.491], ["N", 0.0, 0.0, 0.491], ["N", 0.1667, 0.3333, 0.491], ["N", 0.3333, 0.6667, 0.491], ["N", 0.3333, 0.1667, 0.491], ["N", 0.5, 0.5, 0.491], ["N", 0.6667, 0.8333, 0.491], ["N", 0.5, 0.0, 0.491], ["N", 0.6667, 0.3333, 0.491], ["N", 0.8333, 0.6667, 0.491], ["N", 0.8333, 0.1667, 0.491], ["Ga", 0.0, 0.5, 0.4523], ["Ga", 0.1667, 0.8333, 0.4523], ["Ga", 0.0, 0.0, 0.4523], ["Ga", 0.1667, 0.3333, 0.4523], ["Ga", 0.3333, 0.6667, 0.4523], ["Ga", 0.3333, 0.1667, 0.4523], ["Ga", 0.5, 0.5, 0.4523], ["Ga", 0.6667, 0.8333, 0.4523], ["Ga", 0.5, 0.0, 0.4523], ["Ga", 0.6667, 0.3333, 0.4523], ["Ga", 0.8333, 0.6667, 0.4523], ["Ga", 0.8333, 0.1667, 0.4523], ["N", 0.1667, 0.6667, 0.4396], ["N", 0.3333, 1.0, 0.4396], ["N", 0.1667, 0.1667, 0.4396], ["N", 0.3333, 0.5, 0.4396], ["N", 0.5, 0.8333, 0.4396], ["N", 0.5, 0.3333, 0.4396], ["N", 0.6667, 0.6667, 0.4396], ["N", 0.8333, 1.0, 0.4396], ["N", 0.6667, 0.1667, 0.4396], ["N", 0.8333, 0.5, 0.4396], ["N", 0.0, 0.8333, 0.4396], ["N", 1.0, 0.3333, 0.4396], ["Ga", 0.1667, 0.6667, 0.4009], ["Ga", 0.3333, 1.0, 0.4009], ["Ga", 0.1667, 0.1667, 0.4009], ["Ga", 0.3333, 0.5, 0.4009], ["Ga", 0.5, 0.8333, 0.4009], ["Ga", 0.5, 0.3333, 0.4009], ["Ga", 0.6667, 0.6667, 0.4009], ["Ga", 0.8333, 1.0, 0.4009], ["Ga", 0.6667, 0.1667, 0.4009], ["Ga", 0.8333, 0.5, 0.4009], ["Ga", 0.0, 0.8333, 0.4009], ["Ga", 1.0, 0.3333, 0.4009], ["N", 0.0, 0.5, 0.3882], ["N", 0.1667, 0.8333, 0.3882], ["N", 0.0, 0.0, 0.3882], ["N", 0.1667, 0.3333, 0.3882], ["N", 0.3333, 0.6667, 0.3882], ["N", 0.3333, 0.1667, 0.3882], ["N", 0.5, 0.5, 0.3882], ["N", 0.6667, 0.8333, 0.3882], ["N", 0.5, 0.0, 0.3882], ["N", 0.6667, 0.3333, 0.3882], ["N", 0.8333, 0.6667, 0.3882], ["N", 0.8333, 0.1667, 0.3882], ["Ga", 0.0, 0.5, 0.3495], ["Ga", 0.1667, 0.8333, 0.3495], ["Ga", 0.0, 0.0, 0.3495], ["Ga", 0.1667, 0.3333, 0.3495], ["Ga", 0.3333, 0.6667, 0.3495], ["Ga", 0.3333, 0.1667, 0.3495], ["Ga", 0.5, 0.5, 0.3495], ["Ga", 0.6667, 0.8333, 0.3495], ["Ga", 0.5, 0.0, 0.3495], ["Ga", 0.6667, 0.3333, 0.3495], ["Ga", 0.8333, 0.6667, 0.3495], ["Ga", 0.8333, 0.1667, 0.3495], ["N", 0.1667, 0.6667, 0.3369], ["N", 0.3333, 1.0, 0.3369], ["N", 0.1667, 0.1667, 0.3369], ["N", 0.3333, 0.5, 0.3369], ["N", 0.5, 0.8333, 0.3369], ["N", 0.5, 0.3333, 0.3369], ["N", 0.6667, 0.6667, 0.3369], ["N", 0.8333, 1.0, 0.3369], ["N", 0.6667, 0.1667, 0.3369], ["N", 0.8333, 0.5, 0.3369], ["N", 0.0, 0.8333, 0.3369], ["N", 1.0, 0.3333, 0.3369], ["H", 0.3333, 1.0, 0.3167], ["H", 0.1667, 0.1667, 0.3167], ["H", 0.3333, 0.5, 0.3167], ["H", 0.5, 0.8333, 0.3167], ["H", 0.6667, 0.6667, 0.3167], ["H", 0.6667, 0.1667, 0.3167], ["H", 0.8333, 0.5, 0.3167], ["H", 0.0, 0.8333, 0.3167], ["H", 1.0, 0.3333, 0.3167], ["Ga", 0.0046, 0.5008, 0.9977], ["Ga", 0.1664, 0.8286, 0.9962], ["Ga", 0.0057, 0.0005, 0.0082], ["Ga", 0.1602, 0.3226, 0.999], ["Ga", 0.3333, 0.665, 0.9964], ["Ga", 0.3415, 0.1678, 0.0001], ["Ga", 0.4954, 0.4984, 0.9981], ["Ga", 0.6671, 0.8449, 0.998], ["Ga", 0.4987, 0.9971, 0.0077], ["Ga", 0.6736, 0.3408, 0.9975], ["Ga", 0.8301, 0.6747, 0.9983], ["Ga", 0.8341, 0.1653, 0.0098], ["N", 0.1693, 0.6666, 0.0114], ["N", 0.3306, 0.9953, 0.0129], ["N", 0.1735, 0.166, 0.0138], ["N", 0.3263, 0.4945, 0.0112], ["N", 0.4977, 0.83, 0.0134], ["N", 0.5065, 0.337, 0.0123], ["N", 0.6614, 0.6722, 0.0112], ["N", 0.8375, 0.9995, 0.0145], ["N", 0.6665, 0.1679, 0.013], ["N", 0.8383, 0.5077, 0.0111], ["N", 0.0029, 0.8323, 0.0128], ["N", 0.9998, 0.3336, 0.0136], ["Ga", 0.1679, 0.6671, 0.05], ["Ga", 0.3298, 0.9987, 0.0519], ["Ga", 0.1698, 0.1693, 0.0525], ["Ga", 0.3333, 0.5003, 0.0502], ["Ga", 0.4988, 0.8296, 0.052], ["Ga", 0.5016, 0.3351, 0.0508], ["Ga", 0.6656, 0.6664, 0.0502], ["Ga", 0.832, 0.9969, 0.0537], ["Ga", 0.6654, 0.169, 0.0532], ["Ga", 0.8347, 0.5015, 0.0501], ["Ga", 0.0004, 0.8298, 0.0518], ["Ga", 0.004, 0.3378, 0.0524], ["N", 0.0, 0.5, 0.064], ["N", 0.1667, 0.8333, 0.064], ["N", 0.0, 0.0, 0.064], ["N", 0.1667, 0.3333, 0.064], ["N", 0.3333, 0.6667, 0.064], ["N", 0.3333, 0.1667, 0.064], ["N", 0.5, 0.5, 0.064], ["N", 0.6667, 0.8333, 0.064], ["N", 0.5, 0.0, 0.064], ["N", 0.6667, 0.3333, 0.064], ["N", 0.8333, 0.6667, 0.064], ["N", 0.8333, 0.1667, 0.064], ["Ga", 0.0, 0.5, 0.1028], ["Ga", 0.1667, 0.8333, 0.1028], ["Ga", 0.0, 0.0, 0.1028], ["Ga", 0.1667, 0.3333, 0.1028], ["Ga", 0.3333, 0.6667, 0.1028], ["Ga", 0.3333, 0.1667, 0.1028], ["Ga", 0.5, 0.5, 0.1028], ["Ga", 0.6667, 0.8333, 0.1028], ["Ga", 0.5, 0.0, 0.1028], ["Ga", 0.6667, 0.3333, 0.1028], ["Ga", 0.8333, 0.6667, 0.1028], ["Ga", 0.8333, 0.1667, 0.1028], ["N", 0.1667, 0.6667, 0.1154], ["N", 0.3333, 1.0, 0.1154], ["N", 0.1667, 0.1667, 0.1154], ["N", 0.3333, 0.5, 0.1154], ["N", 0.5, 0.8333, 0.1154], ["N", 0.5, 0.3333, 0.1154], ["N", 0.6667, 0.6667, 0.1154], ["N", 0.8333, 1.0, 0.1154], ["N", 0.6667, 0.1667, 0.1154], ["N", 0.8333, 0.5, 0.1154], ["N", 0.0, 0.8333, 0.1154], ["N", 1.0, 0.3333, 0.1154], ["Ga", 0.1667, 0.6667, 0.1541], ["Ga", 0.3333, 1.0, 0.1541], ["Ga", 0.1667, 0.1667, 0.1541], ["Ga", 0.3333, 0.5, 0.1541], ["Ga", 0.5, 0.8333, 0.1541], ["Ga", 0.5, 0.3333, 0.1541], ["Ga", 0.6667, 0.6667, 0.1541], ["Ga", 0.8333, 1.0, 0.1541], ["Ga", 0.6667, 0.1667, 0.1541], ["Ga", 0.8333, 0.5, 0.1541], ["Ga", 0.0, 0.8333, 0.1541], ["Ga", 1.0, 0.3333, 0.1541], ["N", 0.0, 0.5, 0.1668], ["N", 0.1667, 0.8333, 0.1668], ["N", 0.0, 0.0, 0.1668], ["N", 0.1667, 0.3333, 0.1668], ["N", 0.3333, 0.6667, 0.1668], ["N", 0.3333, 0.1667, 0.1668], ["N", 0.5, 0.5, 0.1668], ["N", 0.6667, 0.8333, 0.1668], ["N", 0.5, 0.0, 0.1668], ["N", 0.6667, 0.3333, 0.1668], ["N", 0.8333, 0.6667, 0.1668], ["N", 0.8333, 0.1667, 0.1668], ["Ga", 0.0, 0.5, 0.2055], ["Ga", 0.1667, 0.8333, 0.2055], ["Ga", 0.0, 0.0, 0.2055], ["Ga", 0.1667, 0.3333, 0.2055], ["Ga", 0.3333, 0.6667, 0.2055], ["Ga", 0.3333, 0.1667, 0.2055], ["Ga", 0.5, 0.5, 0.2055], ["Ga", 0.6667, 0.8333, 0.2055], ["Ga", 0.5, 0.0, 0.2055], ["Ga", 0.6667, 0.3333, 0.2055], ["Ga", 0.8333, 0.6667, 0.2055], ["Ga", 0.8333, 0.1667, 0.2055], ["N", 0.1667, 0.6667, 0.2182], ["N", 0.3333, 1.0, 0.2182], ["N", 0.1667, 0.1667, 0.2182], ["N", 0.3333, 0.5, 0.2182], ["N", 0.5, 0.8333, 0.2182], ["N", 0.5, 0.3333, 0.2182], ["N", 0.6667, 0.6667, 0.2182], ["N", 0.8333, 1.0, 0.2182], ["N", 0.6667, 0.1667, 0.2182], ["N", 0.8333, 0.5, 0.2182], ["N", 0.0, 0.8333, 0.2182], ["N", 1.0, 0.3333, 0.2182], ["H", 0.3333, 1.0, 0.2383], ["H", 0.1667, 0.1667, 0.2383], ["H", 0.3333, 0.5, 0.2383], ["H", 0.5, 0.8333, 0.2383], ["H", 0.6667, 0.6667, 0.2383], ["H", 0.6667, 0.1667, 0.2383], ["H", 0.8333, 0.5, 0.2383], ["H", 0.0, 0.8333, 0.2383], ["H", 1.0, 0.3333, 0.2383], ["O", 0.6585, 0.8242, 0.7287], ["O", 0.9082, 0.4001, 0.7752], ["Ba", 0.3827, 0.6004, 0.8432], ["O", 0.6493, 0.068, 0.9145], ["O", 0.4239, 0.7866, 0.8992], ["Ba", 0.1535, 0.4476, 0.6182], ["La", 0.227, 0.4455, 0.9366], ["O", 0.0139, 0.0841, 0.7769], ["O", 0.8574, 0.1555, 0.8474], ["O", 0.1163, 0.5359, 0.8368], ["Ba", 0.7633, 0.8712, 0.81], ["O", 0.6973, 0.0411, 0.7775], ["O", 0.4911, 0.0251, 0.6517], ["O", 0.2058, 0.0019, 0.5811], ["O", 0.1563, 0.8245, 0.9605], ["Ba", 0.0302, 0.6282, 0.7981], ["Ba", 0.29, 0.8557, 0.6173], ["Ba", 0.2408, 0.133, 0.8095], ["Ba", 0.6251, 0.982, 0.6904], ["O", 0.3409, 0.3504, 0.8423], ["O", 0.2528, 0.4246, 0.7197], ["O", 0.3571, 0.2734, 0.6664], ["O", 0.6799, 0.9251, 0.9659], ["O", 0.3618, 0.6795, 0.9608], ["La", 0.8503, 0.5297, 0.6182], ["O", 0.8693, 0.5598, 0.7138], ["Ba", 0.0287, 0.2036, 0.6799], ["O", 0.2432, 0.6704, 0.7627], ["O", 0.5196, 0.6692, 0.7986], ["O", 0.8363, 0.9884, 0.6544], ["O", 0.8412, 0.7065, 0.5927], ["La", 0.432, 0.9092, 0.9345], ["Ba", 0.4488, 0.2152, 0.8704], ["O", 0.5474, 0.4634, 0.7416], ["O", 0.1795, 0.0275, 0.8547], ["O", 0.8204, 0.6761, 0.7951], ["Ba", 0.1234, 0.2138, 0.8727], ["Ba", 0.6601, 0.2925, 0.7478], ["O", 0.4704, 0.4612, 0.5936], ["Ba", 0.9302, 0.4108, 0.8711], ["Ba", 0.9833, 0.9725, 0.6118], ["Ba", 0.9012, 0.8074, 0.6786], ["O", 0.0197, 0.0344, 0.7131], ["O", 0.1, 0.887, 0.6475], ["O", 0.6634, 0.7818, 0.8579], ["Ba", 0.4349, 0.2495, 0.6175], ["Ba", 0.4452, 0.9362, 0.7634], ["La", 0.6429, 0.9715, 0.874], ["O", 0.835, 0.716, 0.9632], ["Ba", 0.0511, 0.4896, 0.7306], ["La", 0.9259, 0.6026, 0.9384], ["O", 0.6981, 0.3364, 0.9621], ["O", 0.6933, 0.5246, 0.9147], ["La", 0.3968, 0.5802, 0.7599], ["La", 0.5116, 0.327, 0.9357], ["Ba", 0.4733, 0.4857, 0.6938], ["O", 0.4787, 0.4833, 0.962], ["O", 0.4921, 0.0761, 0.7197], ["Ba", 0.7053, 0.1087, 0.6181], ["La", 0.8459, 0.0448, 0.7443], ["O", 0.0178, 0.4804, 0.9622], ["O", 0.4869, 0.0292, 0.5906], ["O", 0.7165, 0.5614, 0.6521], ["O", 0.9994, 0.6663, 0.8964], ["O", 0.6895, 0.3987, 0.8457], ["O", 0.11, 0.2596, 0.9652], ["O", 0.3433, 0.0271, 0.9111], ["Ba", 0.0388, 0.3049, 0.8021], ["O", 0.7174, 0.9071, 0.5909], ["Ba", 0.7797, 0.6349, 0.8695], ["Ba", 0.1511, 0.0292, 0.9365], ["O", 0.3558, 0.1539, 0.9651], ["O", 0.0971, 0.2458, 0.59], ["O", 0.4991, 0.0189, 0.8496], ["O", 0.0273, 0.5347, 0.5919], ["Ba", 0.8446, 0.206, 0.9449], ["O", 0.8467, 0.2081, 0.7125], ["O", 0.9117, 0.388, 0.6457], ["O", 0.3503, 0.6732, 0.5957], ["Ba", 0.6759, 0.1898, 0.8163], ["O", 0.6839, 0.3361, 0.5948], ["O", 0.0399, 0.3409, 0.9087], ["Ba", 0.5705, 0.4597, 0.8048], ["Ba", 0.3088, 0.0417, 0.6819], ["Ba", 0.6028, 0.685, 0.617], ["O", 0.4667, 0.1757, 0.7851], ["Ba", 0.2412, 0.2115, 0.7435], ["O", 0.2786, 0.3755, 0.7815], ["Ba", 0.6254, 0.7107, 0.9363], ["Ba", 0.7858, 0.6838, 0.7454], ["O", 0.3111, 0.3121, 0.9128], ["Ba", 0.2325, 0.8402, 0.8721], ["Ba", 0.7485, 0.3734, 0.6811]]}, "structure_after_r2scan": {"lattice_angstrom": [[9.567, 5.524, 0.0], [-9.567, 5.524, 0.0], [0.0, 0.0, 50.551]], "sites_fractional": [["Ga", 0.004, 0.5132, 0.5562], ["Ga", 0.1677, 0.8511, 0.5522], ["Ga", 0.018, 0.0064, 0.551], ["Ga", 0.1576, 0.3238, 0.556], ["Ga", 0.3373, 0.671, 0.559], ["Ga", 0.3229, 0.1487, 0.5538], ["Ga", 0.4881, 0.4903, 0.5578], ["Ga", 0.6728, 0.8443, 0.5565], ["Ga", 0.5001, 0.0027, 0.5555], ["Ga", 0.6708, 0.3349, 0.5586], ["Ga", 0.8267, 0.6696, 0.5569], ["Ga", 0.8435, 0.1715, 0.549], ["N", 0.1731, 0.6801, 0.5438], ["N", 0.3401, 0.0001, 0.539], ["N", 0.1742, 0.1738, 0.5398], ["N", 0.3249, 0.4975, 0.5442], ["N", 0.503, 0.8364, 0.5433], ["N", 0.497, 0.3249, 0.5448], ["N", 0.6576, 0.6655, 0.5442], ["N", 0.8457, 0.0048, 0.5417], ["N", 0.6731, 0.1695, 0.5432], ["N", 0.8319, 0.5045, 0.5436], ["N", 0.9921, 0.8293, 0.5407], ["N", 0.0029, 0.3447, 0.5419], ["Ga", 0.1689, 0.6687, 0.5047], ["Ga", 0.3346, 0.0002, 0.502], ["Ga", 0.1686, 0.1688, 0.5022], ["Ga", 0.3326, 0.5004, 0.5052], ["Ga", 0.4994, 0.8331, 0.5048], ["Ga", 0.4999, 0.3325, 0.5052], ["Ga", 0.6649, 0.666, 0.5051], ["Ga", 0.8337, 0.9986, 0.5028], ["Ga", 0.6656, 0.1674, 0.5039], ["Ga", 0.8329, 0.5007, 0.5049], ["Ga", 0.998, 0.831, 0.5027], ["Ga", 0.0024, 0.337, 0.5032], ["N", 0.0, 0.5, 0.491], ["N", 0.1667, 0.8333, 0.491], ["N", 0.0, 0.0, 0.491], ["N", 0.1667, 0.3333, 0.491], ["N", 0.3333, 0.6667, 0.491], ["N", 0.3333, 0.1667, 0.491], ["N", 0.5, 0.5, 0.491], ["N", 0.6667, 0.8333, 0.491], ["N", 0.5, 0.0, 0.491], ["N", 0.6667, 0.3333, 0.491], ["N", 0.8333, 0.6667, 0.491], ["N", 0.8333, 0.1667, 0.491], ["Ga", 0.0, 0.5, 0.4523], ["Ga", 0.1667, 0.8333, 0.4523], ["Ga", 0.0, 0.0, 0.4523], ["Ga", 0.1667, 0.3333, 0.4523], ["Ga", 0.3333, 0.6667, 0.4523], ["Ga", 0.3333, 0.1667, 0.4523], ["Ga", 0.5, 0.5, 0.4523], ["Ga", 0.6667, 0.8333, 0.4523], ["Ga", 0.5, 0.0, 0.4523], ["Ga", 0.6667, 0.3333, 0.4523], ["Ga", 0.8333, 0.6667, 0.4523], ["Ga", 0.8333, 0.1667, 0.4523], ["N", 0.1667, 0.6667, 0.4396], ["N", 0.3333, 1.0, 0.4396], ["N", 0.1667, 0.1667, 0.4396], ["N", 0.3333, 0.5, 0.4396], ["N", 0.5, 0.8333, 0.4396], ["N", 0.5, 0.3333, 0.4396], ["N", 0.6667, 0.6667, 0.4396], ["N", 0.8333, 1.0, 0.4396], ["N", 0.6667, 0.1667, 0.4396], ["N", 0.8333, 0.5, 0.4396], ["N", 0.0, 0.8333, 0.4396], ["N", 1.0, 0.3333, 0.4396], ["Ga", 0.1667, 0.6667, 0.4009], ["Ga", 0.3333, 1.0, 0.4009], ["Ga", 0.1667, 0.1667, 0.4009], ["Ga", 0.3333, 0.5, 0.4009], ["Ga", 0.5, 0.8333, 0.4009], ["Ga", 0.5, 0.3333, 0.4009], ["Ga", 0.6667, 0.6667, 0.4009], ["Ga", 0.8333, 1.0, 0.4009], ["Ga", 0.6667, 0.1667, 0.4009], ["Ga", 0.8333, 0.5, 0.4009], ["Ga", 0.0, 0.8333, 0.4009], ["Ga", 1.0, 0.3333, 0.4009], ["N", 0.0, 0.5, 0.3882], ["N", 0.1667, 0.8333, 0.3882], ["N", 0.0, 0.0, 0.3882], ["N", 0.1667, 0.3333, 0.3882], ["N", 0.3333, 0.6667, 0.3882], ["N", 0.3333, 0.1667, 0.3882], ["N", 0.5, 0.5, 0.3882], ["N", 0.6667, 0.8333, 0.3882], ["N", 0.5, 0.0, 0.3882], ["N", 0.6667, 0.3333, 0.3882], ["N", 0.8333, 0.6667, 0.3882], ["N", 0.8333, 0.1667, 0.3882], ["Ga", 0.0, 0.5, 0.3495], ["Ga", 0.1667, 0.8333, 0.3495], ["Ga", 0.0, 0.0, 0.3495], ["Ga", 0.1667, 0.3333, 0.3495], ["Ga", 0.3333, 0.6667, 0.3495], ["Ga", 0.3333, 0.1667, 0.3495], ["Ga", 0.5, 0.5, 0.3495], ["Ga", 0.6667, 0.8333, 0.3495], ["Ga", 0.5, 0.0, 0.3495], ["Ga", 0.6667, 0.3333, 0.3495], ["Ga", 0.8333, 0.6667, 0.3495], ["Ga", 0.8333, 0.1667, 0.3495], ["N", 0.1667, 0.6667, 0.3369], ["N", 0.3333, 1.0, 0.3369], ["N", 0.1667, 0.1667, 0.3369], ["N", 0.3333, 0.5, 0.3369], ["N", 0.5, 0.8333, 0.3369], ["N", 0.5, 0.3333, 0.3369], ["N", 0.6667, 0.6667, 0.3369], ["N", 0.8333, 1.0, 0.3369], ["N", 0.6667, 0.1667, 0.3369], ["N", 0.8333, 0.5, 0.3369], ["N", 0.0, 0.8333, 0.3369], ["N", 1.0, 0.3333, 0.3369], ["H", 0.3333, 1.0, 0.3167], ["H", 0.1667, 0.1667, 0.3167], ["H", 0.3333, 0.5, 0.3167], ["H", 0.5, 0.8333, 0.3167], ["H", 0.6667, 0.6667, 0.3167], ["H", 0.6667, 0.1667, 0.3167], ["H", 0.8333, 0.5, 0.3167], ["H", 0.0, 0.8333, 0.3167], ["H", 1.0, 0.3333, 0.3167], ["Ga", 0.0019, 0.4981, 0.9968], ["Ga", 0.1657, 0.8262, 0.9969], ["Ga", 0.0044, 0.0014, 0.0072], ["Ga", 0.1582, 0.3203, 0.999], ["Ga", 0.3295, 0.6595, 0.9965], ["Ga", 0.3386, 0.1639, 0.9998], ["Ga", 0.4925, 0.495, 0.9981], ["Ga", 0.6658, 0.8405, 0.9982], ["Ga", 0.4988, 0.9948, 0.0064], ["Ga", 0.6701, 0.3395, 0.9966], ["Ga", 0.83, 0.6748, 0.9973], ["Ga", 0.8364, 0.1655, 0.008], ["N", 0.1662, 0.6625, 0.0116], ["N", 0.3314, 0.9936, 0.0131], ["N", 0.1729, 0.165, 0.014], ["N", 0.3247, 0.4916, 0.0116], ["N", 0.4958, 0.8271, 0.0132], ["N", 0.5038, 0.3336, 0.0121], ["N", 0.6607, 0.6689, 0.0111], ["N", 0.8358, 0.9984, 0.0145], ["N", 0.667, 0.1671, 0.0121], ["N", 0.8358, 0.5059, 0.0105], ["N", 0.0017, 0.8325, 0.0124], ["N", 0.9997, 0.3339, 0.0138], ["Ga", 0.1672, 0.6659, 0.0499], ["Ga", 0.3305, 0.9986, 0.0516], ["Ga", 0.1696, 0.169, 0.0523], ["Ga", 0.3327, 0.4997, 0.0501], ["Ga", 0.4984, 0.8295, 0.0516], ["Ga", 0.5012, 0.3346, 0.0505], ["Ga", 0.6655, 0.666, 0.05], ["Ga", 0.8321, 0.9974, 0.0533], ["Ga", 0.6657, 0.1689, 0.0523], ["Ga", 0.8345, 0.5015, 0.0495], ["Ga", 0.0002, 0.8302, 0.0514], ["Ga", 0.0033, 0.3374, 0.052], ["N", 0.0, 0.5, 0.064], ["N", 0.1667, 0.8333, 0.064], ["N", 0.0, 0.0, 0.064], ["N", 0.1667, 0.3333, 0.064], ["N", 0.3333, 0.6667, 0.064], ["N", 0.3333, 0.1667, 0.064], ["N", 0.5, 0.5, 0.064], ["N", 0.6667, 0.8333, 0.064], ["N", 0.5, 0.0, 0.064], ["N", 0.6667, 0.3333, 0.064], ["N", 0.8333, 0.6667, 0.064], ["N", 0.8333, 0.1667, 0.064], ["Ga", 0.0, 0.5, 0.1028], ["Ga", 0.1667, 0.8333, 0.1028], ["Ga", 0.0, 0.0, 0.1028], ["Ga", 0.1667, 0.3333, 0.1028], ["Ga", 0.3333, 0.6667, 0.1028], ["Ga", 0.3333, 0.1667, 0.1028], ["Ga", 0.5, 0.5, 0.1028], ["Ga", 0.6667, 0.8333, 0.1028], ["Ga", 0.5, 0.0, 0.1028], ["Ga", 0.6667, 0.3333, 0.1028], ["Ga", 0.8333, 0.6667, 0.1028], ["Ga", 0.8333, 0.1667, 0.1028], ["N", 0.1667, 0.6667, 0.1154], ["N", 0.3333, 1.0, 0.1154], ["N", 0.1667, 0.1667, 0.1154], ["N", 0.3333, 0.5, 0.1154], ["N", 0.5, 0.8333, 0.1154], ["N", 0.5, 0.3333, 0.1154], ["N", 0.6667, 0.6667, 0.1154], ["N", 0.8333, 1.0, 0.1154], ["N", 0.6667, 0.1667, 0.1154], ["N", 0.8333, 0.5, 0.1154], ["N", 0.0, 0.8333, 0.1154], ["N", 1.0, 0.3333, 0.1154], ["Ga", 0.1667, 0.6667, 0.1541], ["Ga", 0.3333, 1.0, 0.1541], ["Ga", 0.1667, 0.1667, 0.1541], ["Ga", 0.3333, 0.5, 0.1541], ["Ga", 0.5, 0.8333, 0.1541], ["Ga", 0.5, 0.3333, 0.1541], ["Ga", 0.6667, 0.6667, 0.1541], ["Ga", 0.8333, 1.0, 0.1541], ["Ga", 0.6667, 0.1667, 0.1541], ["Ga", 0.8333, 0.5, 0.1541], ["Ga", 0.0, 0.8333, 0.1541], ["Ga", 1.0, 0.3333, 0.1541], ["N", 0.0, 0.5, 0.1668], ["N", 0.1667, 0.8333, 0.1668], ["N", 0.0, 0.0, 0.1668], ["N", 0.1667, 0.3333, 0.1668], ["N", 0.3333, 0.6667, 0.1668], ["N", 0.3333, 0.1667, 0.1668], ["N", 0.5, 0.5, 0.1668], ["N", 0.6667, 0.8333, 0.1668], ["N", 0.5, 0.0, 0.1668], ["N", 0.6667, 0.3333, 0.1668], ["N", 0.8333, 0.6667, 0.1668], ["N", 0.8333, 0.1667, 0.1668], ["Ga", 0.0, 0.5, 0.2055], ["Ga", 0.1667, 0.8333, 0.2055], ["Ga", 0.0, 0.0, 0.2055], ["Ga", 0.1667, 0.3333, 0.2055], ["Ga", 0.3333, 0.6667, 0.2055], ["Ga", 0.3333, 0.1667, 0.2055], ["Ga", 0.5, 0.5, 0.2055], ["Ga", 0.6667, 0.8333, 0.2055], ["Ga", 0.5, 0.0, 0.2055], ["Ga", 0.6667, 0.3333, 0.2055], ["Ga", 0.8333, 0.6667, 0.2055], ["Ga", 0.8333, 0.1667, 0.2055], ["N", 0.1667, 0.6667, 0.2182], ["N", 0.3333, 1.0, 0.2182], ["N", 0.1667, 0.1667, 0.2182], ["N", 0.3333, 0.5, 0.2182], ["N", 0.5, 0.8333, 0.2182], ["N", 0.5, 0.3333, 0.2182], ["N", 0.6667, 0.6667, 0.2182], ["N", 0.8333, 1.0, 0.2182], ["N", 0.6667, 0.1667, 0.2182], ["N", 0.8333, 0.5, 0.2182], ["N", 0.0, 0.8333, 0.2182], ["N", 1.0, 0.3333, 0.2182], ["H", 0.3333, 1.0, 0.2383], ["H", 0.1667, 0.1667, 0.2383], ["H", 0.3333, 0.5, 0.2383], ["H", 0.5, 0.8333, 0.2383], ["H", 0.6667, 0.6667, 0.2383], ["H", 0.6667, 0.1667, 0.2383], ["H", 0.8333, 0.5, 0.2383], ["H", 0.0, 0.8333, 0.2383], ["H", 1.0, 0.3333, 0.2383], ["O", 0.6833, 0.7912, 0.7198], ["O", 0.8661, 0.3536, 0.7761], ["Ba", 0.3327, 0.5469, 0.8442], ["O", 0.6058, 0.0326, 0.9137], ["O", 0.372, 0.7405, 0.9], ["Ba", 0.1461, 0.4393, 0.6176], ["La", 0.187, 0.4217, 0.9348], ["O", 0.9524, 0.0073, 0.7794], ["O", 0.7983, 0.099, 0.8471], ["O", 0.0642, 0.4738, 0.8364], ["Ba", 0.7124, 0.8166, 0.8101], ["O", 0.6507, 0.999, 0.7715], ["O", 0.4887, 0.0309, 0.6508], ["O", 0.1783, 0.9971, 0.5787], ["O", 0.1613, 0.8213, 0.9614], ["Ba", 0.9863, 0.5799, 0.7995], ["Ba", 0.2842, 0.8561, 0.6159], ["Ba", 0.174, 0.0632, 0.8093], ["Ba", 0.6079, 0.9539, 0.6885], ["O", 0.2814, 0.2911, 0.8414], ["O", 0.2213, 0.4015, 0.7165], ["O", 0.31, 0.2482, 0.6679], ["O", 0.6772, 0.9175, 0.9661], ["O", 0.3479, 0.6634, 0.9609], ["La", 0.8597, 0.5395, 0.6203], ["O", 0.8055, 0.4914, 0.7169], ["Ba", 0.0465, 0.2059, 0.6825], ["O", 0.1913, 0.6288, 0.7632], ["O", 0.4657, 0.6113, 0.799], ["O", 0.7921, 0.9336, 0.6541], ["O", 0.8339, 0.7019, 0.5928], ["La", 0.3824, 0.875, 0.9342], ["Ba", 0.3932, 0.1578, 0.8696], ["O", 0.4893, 0.4218, 0.7442], ["O", 0.1214, 0.9714, 0.8549], ["O", 0.7675, 0.6182, 0.8001], ["Ba", 0.0743, 0.1633, 0.8728], ["Ba", 0.638, 0.2357, 0.7464], ["O", 0.4582, 0.4598, 0.5932], ["Ba", 0.8732, 0.352, 0.8702], ["Ba", 0.968, 0.9581, 0.6151], ["Ba", 0.8675, 0.7937, 0.6827], ["O", 0.0229, 0.0178, 0.7117], ["O", 0.0654, 0.84, 0.646], ["O", 0.6106, 0.7297, 0.8591], ["Ba", 0.4607, 0.2774, 0.6219], ["Ba", 0.3897, 0.8928, 0.7613], ["La", 0.5897, 0.9209, 0.8735], ["O", 0.8324, 0.7154, 0.9622], ["Ba", 0.0083, 0.4491, 0.7311], ["La", 0.8782, 0.5646, 0.937], ["O", 0.6824, 0.3335, 0.9608], ["O", 0.6597, 0.5118, 0.915], ["La", 0.3351, 0.5235, 0.7614], ["La", 0.4792, 0.3144, 0.9348], ["Ba", 0.4547, 0.4629, 0.6951], ["O", 0.4694, 0.4751, 0.9624], ["O", 0.447, 0.0279, 0.7177], ["Ba", 0.6982, 0.109, 0.6168], ["La", 0.8242, 0.0026, 0.7431], ["O", 0.0014, 0.4669, 0.9615], ["O", 0.4779, 0.0371, 0.5896], ["O", 0.6666, 0.4957, 0.6487], ["O", 0.9461, 0.6039, 0.8948], ["O", 0.6321, 0.3335, 0.8464], ["O", 0.0915, 0.2447, 0.9664], ["O", 0.284, 0.9776, 0.9097], ["Ba", 0.9826, 0.2451, 0.8027], ["O", 0.7086, 0.9038, 0.5908], ["Ba", 0.7322, 0.5851, 0.8665], ["Ba", 0.1202, 0.0055, 0.9388], ["O", 0.3401, 0.1393, 0.9649], ["O", 0.0746, 0.2373, 0.5878], ["O", 0.4423, 0.9591, 0.8484], ["O", 0.0268, 0.5382, 0.5918], ["Ba", 0.8018, 0.1751, 0.9437], ["O", 0.8173, 0.1741, 0.7125], ["O", 0.9091, 0.3779, 0.645], ["O", 0.3473, 0.6753, 0.5954], ["Ba", 0.6166, 0.1304, 0.8151], ["O", 0.6951, 0.344, 0.5946], ["O", 0.9973, 0.2996, 0.909], ["Ba", 0.5105, 0.3978, 0.8045], ["Ba", 0.2786, 0.0118, 0.6801], ["Ba", 0.594, 0.6866, 0.6176], ["O", 0.4067, 0.1199, 0.783], ["Ba", 0.2409, 0.1738, 0.7437], ["O", 0.2145, 0.3144, 0.7796], ["Ba", 0.5967, 0.6988, 0.9353], ["Ba", 0.7379, 0.6227, 0.7488], ["O", 0.2742, 0.285, 0.9134], ["Ba", 0.1784, 0.7847, 0.872], ["Ba", 0.7245, 0.3298, 0.6788]]}, "definitions": "The barrier for holes is the channel's valence edge less the insulator's, and that for electrons is the insulator's conduction edge less the channel's. By our own rule, the glass's valence edge passes over one filled level for every 20 anions, which in oxides usually puts it 0.2 to 0.7 eV under the highest, and with nitrogen can put it further. Its conduction edge passes over up to as many empty levels that are spread over fewer than ten atoms.", "run_times": ["r²SCAN and HSE06 on the channel's crystal (4 atoms): 11 s on 16 vCPUs (Intel Xeon).", "melt, quench and vibrations of the glass with PET-MAD, 6 runs (84 atoms): 1,101 to 1,841 s each on 4 vCPUs (AMD EPYC).", "r²SCAN relaxation of the glass in the DFT code, 6 runs (84 atoms): 346 to 811 s each on 16 vCPUs (AMD EPYC, Intel Xeon).", "levels of the glass in the DFT code, once with HSE06 and twice with dielectric-dependent PBE0, 6 runs (84 atoms): 245 to 793 s each on 16 vCPUs (AMD EPYC, Intel Xeon).", "melt and quench of the insulator on the channel with PET-MAD, 10 runs (261 atoms): 665 to 2,372 s each on 16 vCPUs (AMD EPYC, Intel Xeon).", "r²SCAN relaxation of the stack in the DFT code, 10 runs (351 atoms): 612 to 1,919 s each on 16 vCPUs (Intel Xeon)."]}